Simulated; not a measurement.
{"material": "amorphous Ti₀.₉P₀.₁O₂.₀₅ on GaN", "family": "amorphous insulators on GaN and silicon carbide", "design": {"channel": "GaN", "host": "Ti", "guest": "P", "share": 0.1, "nitrogen": 0}, "what": "one periodic stack of amorphous Ti₀.₉P₀.₁O₂.₀₅ and GaN(0001), with two interfaces", "formula": "Ga120Ti32H18N120O83P4", "method": "Quenched from the melt with the learned potential PET-MAD, and partly relaxed in r²SCAN with the channel's inner planes held. The barriers use this stack's line-up, HSE06 edges for the channel, and dielectric-dependent PBE0 edges for the vibrating glass. The channel is two mirrored halves, whose backs are capped with hydrogen and face each other across a gap.", "check_against_measurements": {"summary": "Barriers for holes were compared with 18 photoemission values from three groups, mostly of simple oxides on GaN. A change of insulator within one group's values was 0.63 eV off, against 1.03 eV for predicting no change, but among the metal oxides alone it was hardly better than predicting no change. Barriers for electrons failed the same check (1.6 eV off, no better than no change), and oxynitrides, the interface's own dipole and the other properties are unchecked.", "properties": {"barrier for holes": {"bar": "missed, with an error in a change of 0.63 eV, where 0.5 was allowed and predicting no change gives 1.03", "least_change_taken_as_resolved": "0.65 eV"}}, "failed": {"barrier for electrons": "an error in a change of 1.63 eV, against a bar of 0.50 and 1.60 for predicting no change"}}, "known_limit": "Against 12 measured cases on GaN and SiC, ten of this method's conduction edges were within about 0.8 eV, as often high as low. MgO's was about 3 eV too low, and that of an oxide of Al and Ti 1.5 eV too high. So a change in the barrier for electrons between insulators was no better than predicting none.", "caveats": ["By our own rule, a cell is partly crystallised if its cations' strongest Bragg peak is over half a perfect crystal's. Glassy ones have 0.15 to 0.4 of it, and some lie between.", "The hybrid's gaps of these glasses can miss those of real films by about 2 eV either way. Silica's is 9.9 eV against a measured 8.9 (Afanas'ev and Stesmans, 2000), and MgO's barriers on GaN are 2.3 eV for holes and 0.1 for electrons, against a measured 1.2 and 2.8 (Supardan and colleagues, 2019)."], "against_photoemission": "This very pair wasn't compared. In the check's TiO₂ on GaN, the insulator's conduction edge over the channel's valence edge is 0.53 eV above one group's measured value, and the barrier for holes is 0.34 eV above one group's measured value. This design may miss by another amount.", "quench_ps": 14.1, "partly_crystallised": false, "strongest_bragg_peak_of_the_cations": 0.257, "barriers_ev": {"electrons": 1.126, "holes": 0.831}, "r2scan_gap_at_one_k_point_ev": 2.431, "largest_force_left_ev_angstrom": 0.049, "structure_from_learned_potential": {"lattice_angstrom": [[9.567, 5.524, 0.0], [-9.567, 5.524, 0.0], [0.0, 0.0, 45.974]], "sites_fractional": [["Ga", 0.998, 0.5015, 0.6062], ["Ga", 0.1651, 0.8337, 0.608], ["Ga", 0.9976, 0.0039, 0.6125], ["Ga", 0.164, 0.3376, 0.6099], ["Ga", 0.3299, 0.6712, 0.6096], ["Ga", 0.3249, 0.1602, 0.612], ["Ga", 0.4986, 0.5033, 0.6089], ["Ga", 0.6608, 0.8335, 0.6104], ["Ga", 0.4973, 0.0017, 0.61], ["Ga", 0.6641, 0.3425, 0.6114], ["Ga", 0.8317, 0.6788, 0.6102], ["Ga", 0.8299, 0.1702, 0.6096], ["N", 0.166, 0.6685, 0.5938], ["N", 0.3318, 0.0006, 0.5959], ["N", 0.1641, 0.1689, 0.597], ["N", 0.3317, 0.5044, 0.5971], ["N", 0.4964, 0.835, 0.5956], ["N", 0.4916, 0.3302, 0.5975], ["N", 0.6621, 0.6689, 0.5949], ["N", 0.8302, 0.0004, 0.5974], ["N", 0.6636, 0.1737, 0.5976], ["N", 0.8309, 0.5081, 0.5969], ["N", 0.0019, 0.842, 0.5964], ["N", 0.9967, 0.3339, 0.5947], ["Ga", 0.1674, 0.6673, 0.5525], ["Ga", 0.3334, 0.0004, 0.5537], ["Ga", 0.1663, 0.1663, 0.5545], ["Ga", 0.333, 0.5007, 0.554], ["Ga", 0.4996, 0.8333, 0.5537], ["Ga", 0.4983, 0.3321, 0.5544], ["Ga", 0.6663, 0.6673, 0.5533], ["Ga", 0.8334, 0.9996, 0.5545], ["Ga", 0.6663, 0.1678, 0.5543], ["Ga", 0.8323, 0.5012, 0.5539], ["Ga", 0.0002, 0.835, 0.5539], ["Ga", 0.9998, 0.3328, 0.553], ["N", 0.0, 0.5, 0.5399], ["N", 0.1667, 0.8333, 0.5399], ["N", 0.0, 0.0, 0.5399], ["N", 0.1667, 0.3333, 0.5399], ["N", 0.3333, 0.6667, 0.5399], ["N", 0.3333, 0.1667, 0.5399], ["N", 0.5, 0.5, 0.5399], ["N", 0.6667, 0.8333, 0.5399], ["N", 0.5, 0.0, 0.5399], ["N", 0.6667, 0.3333, 0.5399], ["N", 0.8333, 0.6667, 0.5399], ["N", 0.8333, 0.1667, 0.5399], ["Ga", 0.0, 0.5, 0.4973], ["Ga", 0.1667, 0.8333, 0.4973], ["Ga", 0.0, 0.0, 0.4973], ["Ga", 0.1667, 0.3333, 0.4973], ["Ga", 0.3333, 0.6667, 0.4973], ["Ga", 0.3333, 0.1667, 0.4973], ["Ga", 0.5, 0.5, 0.4973], ["Ga", 0.6667, 0.8333, 0.4973], ["Ga", 0.5, 0.0, 0.4973], ["Ga", 0.6667, 0.3333, 0.4973], ["Ga", 0.8333, 0.6667, 0.4973], ["Ga", 0.8333, 0.1667, 0.4973], ["N", 0.1667, 0.6667, 0.4834], ["N", 0.3333, 1.0, 0.4834], ["N", 0.1667, 0.1667, 0.4834], ["N", 0.3333, 0.5, 0.4834], ["N", 0.5, 0.8333, 0.4834], ["N", 0.5, 0.3333, 0.4834], ["N", 0.6667, 0.6667, 0.4834], ["N", 0.8333, 1.0, 0.4834], ["N", 0.6667, 0.1667, 0.4834], ["N", 0.8333, 0.5, 0.4834], ["N", 0.0, 0.8333, 0.4834], ["N", 1.0, 0.3333, 0.4834], ["Ga", 0.1667, 0.6667, 0.4408], ["Ga", 0.3333, 1.0, 0.4408], ["Ga", 0.1667, 0.1667, 0.4408], ["Ga", 0.3333, 0.5, 0.4408], ["Ga", 0.5, 0.8333, 0.4408], ["Ga", 0.5, 0.3333, 0.4408], ["Ga", 0.6667, 0.6667, 0.4408], ["Ga", 0.8333, 1.0, 0.4408], ["Ga", 0.6667, 0.1667, 0.4408], ["Ga", 0.8333, 0.5, 0.4408], ["Ga", 0.0, 0.8333, 0.4408], ["Ga", 1.0, 0.3333, 0.4408], ["N", 0.0, 0.5, 0.4269], ["N", 0.1667, 0.8333, 0.4269], ["N", 0.0, 0.0, 0.4269], ["N", 0.1667, 0.3333, 0.4269], ["N", 0.3333, 0.6667, 0.4269], ["N", 0.3333, 0.1667, 0.4269], ["N", 0.5, 0.5, 0.4269], ["N", 0.6667, 0.8333, 0.4269], ["N", 0.5, 0.0, 0.4269], ["N", 0.6667, 0.3333, 0.4269], ["N", 0.8333, 0.6667, 0.4269], ["N", 0.8333, 0.1667, 0.4269], ["Ga", 0.0, 0.5, 0.3843], ["Ga", 0.1667, 0.8333, 0.3843], ["Ga", 0.0, 0.0, 0.3843], ["Ga", 0.1667, 0.3333, 0.3843], ["Ga", 0.3333, 0.6667, 0.3843], ["Ga", 0.3333, 0.1667, 0.3843], ["Ga", 0.5, 0.5, 0.3843], ["Ga", 0.6667, 0.8333, 0.3843], ["Ga", 0.5, 0.0, 0.3843], ["Ga", 0.6667, 0.3333, 0.3843], ["Ga", 0.8333, 0.6667, 0.3843], ["Ga", 0.8333, 0.1667, 0.3843], ["N", 0.1667, 0.6667, 0.3704], ["N", 0.3333, 1.0, 0.3704], ["N", 0.1667, 0.1667, 0.3704], ["N", 0.3333, 0.5, 0.3704], ["N", 0.5, 0.8333, 0.3704], ["N", 0.5, 0.3333, 0.3704], ["N", 0.6667, 0.6667, 0.3704], ["N", 0.8333, 1.0, 0.3704], ["N", 0.6667, 0.1667, 0.3704], ["N", 0.8333, 0.5, 0.3704], ["N", 0.0, 0.8333, 0.3704], ["N", 1.0, 0.3333, 0.3704], ["H", 0.3333, 1.0, 0.3482], ["H", 0.1667, 0.1667, 0.3482], ["H", 0.3333, 0.5, 0.3482], ["H", 0.5, 0.8333, 0.3482], ["H", 0.6667, 0.6667, 0.3482], ["H", 0.6667, 0.1667, 0.3482], ["H", 0.8333, 0.5, 0.3482], ["H", 0.0, 0.8333, 0.3482], ["H", 1.0, 0.3333, 0.3482], ["Ga", 0.0044, 0.5014, 1.0], ["Ga", 0.169, 0.8338, 0.0001], ["Ga", 0.9996, 0.001, 0.9995], ["Ga", 0.1642, 0.3319, 0.0009], ["Ga", 0.3308, 0.6611, 0.0007], ["Ga", 0.332, 0.1652, 0.0013], ["Ga", 0.4981, 0.4979, 0.0], ["Ga", 0.6657, 0.833, 0.0002], ["Ga", 0.4959, 0.9969, 0.0015], ["Ga", 0.6663, 0.3317, 0.0012], ["Ga", 0.8325, 0.6653, 0.0013], ["Ga", 0.8308, 0.1667, 0.0005], ["N", 0.1665, 0.6668, 0.0143], ["N", 0.3324, 0.9995, 0.0155], ["N", 0.1651, 0.1656, 0.0142], ["N", 0.3322, 0.4952, 0.0149], ["N", 0.497, 0.8299, 0.0137], ["N", 0.5009, 0.3323, 0.0139], ["N", 0.6656, 0.6656, 0.0138], ["N", 0.8327, 0.0005, 0.0138], ["N", 0.6643, 0.1647, 0.0145], ["N", 0.8344, 0.4977, 0.0142], ["N", 1.0, 0.8339, 0.0131], ["N", 0.9971, 0.3334, 0.0145], ["Ga", 0.1666, 0.6668, 0.0565], ["Ga", 0.3332, 0.9999, 0.057], ["Ga", 0.1664, 0.1665, 0.0565], ["Ga", 0.3332, 0.4992, 0.0568], ["Ga", 0.4995, 0.8327, 0.0564], ["Ga", 0.5001, 0.3333, 0.0565], ["Ga", 0.6663, 0.6664, 0.0564], ["Ga", 0.8336, 0.0002, 0.0563], ["Ga", 0.6666, 0.1665, 0.0568], ["Ga", 0.834, 0.4995, 0.0566], ["Ga", 0.0006, 0.834, 0.0561], ["Ga", 0.9996, 0.3336, 0.0566], ["N", 0.0, 0.5, 0.0704], ["N", 0.1667, 0.8333, 0.0704], ["N", 0.0, 0.0, 0.0704], ["N", 0.1667, 0.3333, 0.0704], ["N", 0.3333, 0.6667, 0.0704], ["N", 0.3333, 0.1667, 0.0704], ["N", 0.5, 0.5, 0.0704], ["N", 0.6667, 0.8333, 0.0704], ["N", 0.5, 0.0, 0.0704], ["N", 0.6667, 0.3333, 0.0704], ["N", 0.8333, 0.6667, 0.0704], ["N", 0.8333, 0.1667, 0.0704], ["Ga", 0.0, 0.5, 0.113], ["Ga", 0.1667, 0.8333, 0.113], ["Ga", 0.0, 0.0, 0.113], ["Ga", 0.1667, 0.3333, 0.113], ["Ga", 0.3333, 0.6667, 0.113], ["Ga", 0.3333, 0.1667, 0.113], ["Ga", 0.5, 0.5, 0.113], ["Ga", 0.6667, 0.8333, 0.113], ["Ga", 0.5, 0.0, 0.113], ["Ga", 0.6667, 0.3333, 0.113], ["Ga", 0.8333, 0.6667, 0.113], ["Ga", 0.8333, 0.1667, 0.113], ["N", 0.1667, 0.6667, 0.1269], ["N", 0.3333, 1.0, 0.1269], ["N", 0.1667, 0.1667, 0.1269], ["N", 0.3333, 0.5, 0.1269], ["N", 0.5, 0.8333, 0.1269], ["N", 0.5, 0.3333, 0.1269], ["N", 0.6667, 0.6667, 0.1269], ["N", 0.8333, 1.0, 0.1269], ["N", 0.6667, 0.1667, 0.1269], ["N", 0.8333, 0.5, 0.1269], ["N", 0.0, 0.8333, 0.1269], ["N", 1.0, 0.3333, 0.1269], ["Ga", 0.1667, 0.6667, 0.1695], ["Ga", 0.3333, 1.0, 0.1695], ["Ga", 0.1667, 0.1667, 0.1695], ["Ga", 0.3333, 0.5, 0.1695], ["Ga", 0.5, 0.8333, 0.1695], ["Ga", 0.5, 0.3333, 0.1695], ["Ga", 0.6667, 0.6667, 0.1695], ["Ga", 0.8333, 1.0, 0.1695], ["Ga", 0.6667, 0.1667, 0.1695], ["Ga", 0.8333, 0.5, 0.1695], ["Ga", 0.0, 0.8333, 0.1695], ["Ga", 1.0, 0.3333, 0.1695], ["N", 0.0, 0.5, 0.1834], ["N", 0.1667, 0.8333, 0.1834], ["N", 0.0, 0.0, 0.1834], ["N", 0.1667, 0.3333, 0.1834], ["N", 0.3333, 0.6667, 0.1834], ["N", 0.3333, 0.1667, 0.1834], ["N", 0.5, 0.5, 0.1834], ["N", 0.6667, 0.8333, 0.1834], ["N", 0.5, 0.0, 0.1834], ["N", 0.6667, 0.3333, 0.1834], ["N", 0.8333, 0.6667, 0.1834], ["N", 0.8333, 0.1667, 0.1834], ["Ga", 0.0, 0.5, 0.226], ["Ga", 0.1667, 0.8333, 0.226], ["Ga", 0.0, 0.0, 0.226], ["Ga", 0.1667, 0.3333, 0.226], ["Ga", 0.3333, 0.6667, 0.226], ["Ga", 0.3333, 0.1667, 0.226], ["Ga", 0.5, 0.5, 0.226], ["Ga", 0.6667, 0.8333, 0.226], ["Ga", 0.5, 0.0, 0.226], ["Ga", 0.6667, 0.3333, 0.226], ["Ga", 0.8333, 0.6667, 0.226], ["Ga", 0.8333, 0.1667, 0.226], ["N", 0.1667, 0.6667, 0.2399], ["N", 0.3333, 1.0, 0.2399], ["N", 0.1667, 0.1667, 0.2399], ["N", 0.3333, 0.5, 0.2399], ["N", 0.5, 0.8333, 0.2399], ["N", 0.5, 0.3333, 0.2399], ["N", 0.6667, 0.6667, 0.2399], ["N", 0.8333, 1.0, 0.2399], ["N", 0.6667, 0.1667, 0.2399], ["N", 0.8333, 0.5, 0.2399], ["N", 0.0, 0.8333, 0.2399], ["N", 1.0, 0.3333, 0.2399], ["H", 0.3333, 1.0, 0.2621], ["H", 0.1667, 0.1667, 0.2621], ["H", 0.3333, 0.5, 0.2621], ["H", 0.5, 0.8333, 0.2621], ["H", 0.6667, 0.6667, 0.2621], ["H", 0.6667, 0.1667, 0.2621], ["H", 0.8333, 0.5, 0.2621], ["H", 0.0, 0.8333, 0.2621], ["H", 1.0, 0.3333, 0.2621], ["O", 0.8137, 0.5052, 0.8151], ["Ti", 0.1597, 0.0467, 0.6785], ["Ti", 0.0907, 0.4743, 0.7723], ["O", 0.6619, 0.835, 0.9608], ["Ti", 0.9343, 0.8349, 0.7298], ["O", 0.4671, 0.4607, 0.7356], ["O", 0.4978, 0.0926, 0.7704], ["O", 0.572, 0.6039, 0.7954], ["O", 0.1805, 0.6101, 0.7448], ["O", 0.6212, 0.0138, 0.7018], ["O", 0.9969, 0.2249, 0.7064], ["Ti", 0.615, 0.562, 0.7598], ["O", 0.9313, 0.1628, 0.8626], ["O", 0.4791, 0.119, 0.9154], ["Ti", 0.6864, 0.917, 0.7235], ["P", 0.7037, 0.4829, 0.8829], ["Ti", 0.5468, 0.1637, 0.8761], ["O", 0.4739, 0.3388, 0.6855], ["O", 0.8229, 0.7948, 0.8238], ["Ti", 0.7455, 0.0583, 0.8783], ["O", 0.042, 0.7873, 0.8027], ["O", 0.1132, 0.3119, 0.9623], ["O", 0.5317, 0.5271, 0.6488], ["O", 0.5721, 0.4431, 0.9013], ["O", 0.2316, 0.2676, 0.8622], ["Ti", 0.4662, 0.0022, 0.7334], ["O", 0.3709, 0.2274, 0.7639], ["O", 0.2976, 0.6075, 0.9629], ["O", 0.5771, 0.9007, 0.9003], ["O", 0.459, 0.1456, 0.7183], ["O", 0.8364, 0.0244, 0.9158], ["Ti", 0.6875, 0.8328, 0.9235], ["O", 0.8351, 0.7982, 0.9168], ["Ti", 0.1729, 0.7431, 0.7253], ["O", 0.1732, 0.9818, 0.9116], ["O", 0.2081, 0.1767, 0.7107], ["O", 0.0317, 0.5179, 0.6455], ["O", 0.9036, 0.064, 0.8049], ["O", 0.0209, 0.0512, 0.6542], ["O", 0.8468, 0.0539, 0.7483], ["Ti", 0.977, 0.2017, 0.9369], ["O", 0.4882, 0.4792, 0.9607], ["Ti", 0.3972, 0.2778, 0.7237], ["Ti", 0.1064, 0.3071, 0.8786], ["Ti", 0.1647, 0.6242, 0.8437], ["O", 0.7417, 0.9079, 0.8591], ["O", 0.2744, 0.8978, 0.7514], ["O", 0.8115, 0.1676, 0.9598], ["O", 0.3572, 0.8485, 0.7053], ["Ti", 0.4303, 0.7397, 0.8827], ["O", 0.7228, 0.1904, 0.9044], ["O", 0.2859, 0.0444, 0.8001], ["O", 0.0846, 0.8874, 0.699], ["Ti", 0.8483, 0.5044, 0.944], ["O", 0.6912, 0.5757, 0.6889], ["O", 0.0079, 0.5118, 0.9581], ["O", 0.6791, 0.4406, 0.7619], ["Ti", 0.9995, 0.2085, 0.6671], ["O", 0.0139, 0.3465, 0.9136], ["O", 0.5685, 0.7623, 0.7013], ["O", 0.1581, 0.5695, 0.806], ["O", 0.8233, 0.7567, 0.6452], ["Ti", 0.3135, 0.0113, 0.9407], ["O", 0.4928, 0.6658, 0.8545], ["P", 0.144, 0.6559, 0.6587], ["Ti", 0.7406, 0.3634, 0.7894], ["O", 0.8233, 0.5096, 0.9047], ["O", 0.4868, 0.976, 0.6493], ["O", 0.1529, 0.3381, 0.6496], ["O", 0.2864, 0.0974, 0.6505], ["O", 0.9946, 0.0149, 0.9593], ["O", 0.6928, 0.3339, 0.9588], ["O", 0.6152, 0.0739, 0.8559], ["Ti", 0.4943, 0.8686, 0.6765], ["O", 0.0279, 0.6626, 0.8539], ["O", 0.4973, 0.0195, 0.9615], ["O", 0.1375, 0.4655, 0.8613], ["O", 0.2677, 0.6559, 0.9075], ["O", 0.0455, 0.986, 0.754], ["O", 0.6189, 0.8231, 0.6499], ["Ti", 0.644, 0.1602, 0.9399], ["O", 0.7409, 0.1904, 0.7947], ["O", 0.0154, 0.7394, 0.745], ["O", 0.3283, 0.7727, 0.8557], ["O", 0.7557, 0.7371, 0.7461], ["Ti", 0.2087, 0.102, 0.8758], ["O", 0.2034, 0.8553, 0.9611], ["Ti", 0.1869, 0.5184, 0.9332], ["O", 0.8332, 0.6339, 0.9618], ["Ti", 0.9071, 0.9868, 0.8383], ["O", 0.6243, 0.8788, 0.8071], ["O", 0.1128, 0.6375, 0.6908], ["O", 0.6691, 0.3973, 0.6504], ["Ti", 0.9015, 0.6746, 0.831], ["O", 0.5266, 0.6629, 0.9123], ["Ti", 0.0377, 0.1667, 0.7396], ["Ti", 0.7402, 0.0366, 0.7853], ["O", 0.1359, 0.7825, 0.6471], ["O", 0.2746, 0.4241, 0.9137], ["O", 0.5868, 0.93, 0.7536], ["Ti", 0.7119, 0.7517, 0.6743], ["O", 0.0574, 0.9816, 0.8555], ["O", 0.914, 0.4242, 0.7705], ["O", 0.0878, 0.1526, 0.9077], ["O", 0.104, 0.3124, 0.7626], ["P", 0.592, 0.4548, 0.6687], ["Ti", 0.1412, 0.9069, 0.776], ["Ti", 0.9926, 0.9625, 0.9222], ["O", 0.2959, 0.6823, 0.6513], ["P", 0.4248, 0.161, 0.7864], ["O", 0.8368, 0.8894, 0.7001], ["Ti", 0.6221, 0.7351, 0.8249], ["Ti", 0.455, 0.4851, 0.9235], ["O", 0.3702, 0.1125, 0.8645], ["O", 0.8472, 0.1813, 0.6491], ["O", 0.7511, 0.6079, 0.8634], ["O", 0.5344, 0.2659, 0.8069], ["O", 0.6664, 0.35, 0.8656], ["O", 0.3243, 0.1493, 0.9616]]}, "structure_after_r2scan": {"lattice_angstrom": [[9.567, 5.524, 0.0], [-9.567, 5.524, 0.0], [0.0, 0.0, 45.974]], "sites_fractional": [["Ga", 0.0005, 0.5012, 0.6066], ["Ga", 0.1675, 0.8328, 0.6083], ["Ga", 0.9997, 0.0035, 0.6124], ["Ga", 0.166, 0.3365, 0.6102], ["Ga", 0.3322, 0.6701, 0.6094], ["Ga", 0.327, 0.1596, 0.6113], ["Ga", 0.5011, 0.5018, 0.6092], ["Ga", 0.6635, 0.8322, 0.6103], ["Ga", 0.4997, 0.0005, 0.6103], ["Ga", 0.6663, 0.3405, 0.6107], ["Ga", 0.8346, 0.677, 0.6101], ["Ga", 0.8321, 0.1694, 0.6098], ["N", 0.1682, 0.6679, 0.5938], ["N", 0.3342, 0.9992, 0.5959], ["N", 0.1656, 0.1685, 0.5968], ["N", 0.3341, 0.5033, 0.5972], ["N", 0.4989, 0.834, 0.5957], ["N", 0.4942, 0.3298, 0.5972], ["N", 0.6644, 0.6677, 0.5951], ["N", 0.8322, 0.9999, 0.5973], ["N", 0.6656, 0.1722, 0.5974], ["N", 0.8336, 0.5069, 0.5967], ["N", 0.0046, 0.8414, 0.5964], ["N", 0.999, 0.3337, 0.595], ["Ga", 0.1676, 0.6673, 0.5526], ["Ga", 0.3338, 0.0001, 0.5538], ["Ga", 0.1664, 0.1664, 0.5544], ["Ga", 0.3333, 0.5005, 0.5541], ["Ga", 0.4999, 0.8333, 0.5537], ["Ga", 0.4986, 0.3322, 0.5543], ["Ga", 0.6665, 0.6672, 0.5534], ["Ga", 0.8336, 0.9996, 0.5545], ["Ga", 0.6664, 0.1674, 0.5543], ["Ga", 0.833, 0.5013, 0.5539], ["Ga", 0.0007, 0.8351, 0.554], ["Ga", 0.0001, 0.3328, 0.5533], ["N", 0.0, 0.5, 0.5399], ["N", 0.1667, 0.8333, 0.5399], ["N", 0.0, 0.0, 0.5399], ["N", 0.1667, 0.3333, 0.5399], ["N", 0.3333, 0.6667, 0.5399], ["N", 0.3333, 0.1667, 0.5399], ["N", 0.5, 0.5, 0.5399], ["N", 0.6667, 0.8333, 0.5399], ["N", 0.5, 0.0, 0.5399], ["N", 0.6667, 0.3333, 0.5399], ["N", 0.8333, 0.6667, 0.5399], ["N", 0.8333, 0.1667, 0.5399], ["Ga", 0.0, 0.5, 0.4973], ["Ga", 0.1667, 0.8333, 0.4973], ["Ga", 0.0, 0.0, 0.4973], ["Ga", 0.1667, 0.3333, 0.4973], ["Ga", 0.3333, 0.6667, 0.4973], ["Ga", 0.3333, 0.1667, 0.4973], ["Ga", 0.5, 0.5, 0.4973], ["Ga", 0.6667, 0.8333, 0.4973], ["Ga", 0.5, 0.0, 0.4973], ["Ga", 0.6667, 0.3333, 0.4973], ["Ga", 0.8333, 0.6667, 0.4973], ["Ga", 0.8333, 0.1667, 0.4973], ["N", 0.1667, 0.6667, 0.4834], ["N", 0.3333, 1.0, 0.4834], ["N", 0.1667, 0.1667, 0.4834], ["N", 0.3333, 0.5, 0.4834], ["N", 0.5, 0.8333, 0.4834], ["N", 0.5, 0.3333, 0.4834], ["N", 0.6667, 0.6667, 0.4834], ["N", 0.8333, 1.0, 0.4834], ["N", 0.6667, 0.1667, 0.4834], ["N", 0.8333, 0.5, 0.4834], ["N", 0.0, 0.8333, 0.4834], ["N", 1.0, 0.3333, 0.4834], ["Ga", 0.1667, 0.6667, 0.4408], ["Ga", 0.3333, 1.0, 0.4408], ["Ga", 0.1667, 0.1667, 0.4408], ["Ga", 0.3333, 0.5, 0.4408], ["Ga", 0.5, 0.8333, 0.4408], ["Ga", 0.5, 0.3333, 0.4408], ["Ga", 0.6667, 0.6667, 0.4408], ["Ga", 0.8333, 1.0, 0.4408], ["Ga", 0.6667, 0.1667, 0.4408], ["Ga", 0.8333, 0.5, 0.4408], ["Ga", 0.0, 0.8333, 0.4408], ["Ga", 1.0, 0.3333, 0.4408], ["N", 0.0, 0.5, 0.4269], ["N", 0.1667, 0.8333, 0.4269], ["N", 0.0, 0.0, 0.4269], ["N", 0.1667, 0.3333, 0.4269], ["N", 0.3333, 0.6667, 0.4269], ["N", 0.3333, 0.1667, 0.4269], ["N", 0.5, 0.5, 0.4269], ["N", 0.6667, 0.8333, 0.4269], ["N", 0.5, 0.0, 0.4269], ["N", 0.6667, 0.3333, 0.4269], ["N", 0.8333, 0.6667, 0.4269], ["N", 0.8333, 0.1667, 0.4269], ["Ga", 0.0, 0.5, 0.3843], ["Ga", 0.1667, 0.8333, 0.3843], ["Ga", 0.0, 0.0, 0.3843], ["Ga", 0.1667, 0.3333, 0.3843], ["Ga", 0.3333, 0.6667, 0.3843], ["Ga", 0.3333, 0.1667, 0.3843], ["Ga", 0.5, 0.5, 0.3843], ["Ga", 0.6667, 0.8333, 0.3843], ["Ga", 0.5, 0.0, 0.3843], ["Ga", 0.6667, 0.3333, 0.3843], ["Ga", 0.8333, 0.6667, 0.3843], ["Ga", 0.8333, 0.1667, 0.3843], ["N", 0.1667, 0.6667, 0.3704], ["N", 0.3333, 1.0, 0.3704], ["N", 0.1667, 0.1667, 0.3704], ["N", 0.3333, 0.5, 0.3704], ["N", 0.5, 0.8333, 0.3704], ["N", 0.5, 0.3333, 0.3704], ["N", 0.6667, 0.6667, 0.3704], ["N", 0.8333, 1.0, 0.3704], ["N", 0.6667, 0.1667, 0.3704], ["N", 0.8333, 0.5, 0.3704], ["N", 0.0, 0.8333, 0.3704], ["N", 1.0, 0.3333, 0.3704], ["H", 0.3333, 1.0, 0.3482], ["H", 0.1667, 0.1667, 0.3482], ["H", 0.3333, 0.5, 0.3482], ["H", 0.5, 0.8333, 0.3482], ["H", 0.6667, 0.6667, 0.3482], ["H", 0.6667, 0.1667, 0.3482], ["H", 0.8333, 0.5, 0.3482], ["H", 0.0, 0.8333, 0.3482], ["H", 1.0, 0.3333, 0.3482], ["Ga", 0.0053, 0.5006, 1.0], ["Ga", 0.1707, 0.8337, 0.9996], ["Ga", 0.0008, 0.9979, 0.0008], ["Ga", 0.1646, 0.3313, 0.0007], ["Ga", 0.3321, 0.6607, 0.9999], ["Ga", 0.3338, 0.1651, 0.0008], ["Ga", 0.5002, 0.4973, 0.9999], ["Ga", 0.6678, 0.832, 0.9999], ["Ga", 0.4981, 0.9967, 0.0013], ["Ga", 0.6681, 0.3312, 0.0008], ["Ga", 0.8337, 0.6645, 0.0011], ["Ga", 0.8323, 0.1656, 0.0007], ["N", 0.1684, 0.6666, 0.014], ["N", 0.3342, 0.9995, 0.0152], ["N", 0.1673, 0.1657, 0.014], ["N", 0.3336, 0.4949, 0.0144], ["N", 0.499, 0.8295, 0.0134], ["N", 0.5025, 0.3316, 0.0139], ["N", 0.6669, 0.6649, 0.0138], ["N", 0.8342, 0.9995, 0.014], ["N", 0.6658, 0.1645, 0.0144], ["N", 0.8354, 0.4969, 0.0141], ["N", 0.0017, 0.831, 0.0137], ["N", 0.9981, 0.3326, 0.0146], ["Ga", 0.1669, 0.6669, 0.0563], ["Ga", 0.3333, 0.9999, 0.0568], ["Ga", 0.167, 0.1669, 0.0564], ["Ga", 0.3334, 0.4992, 0.0564], ["Ga", 0.4996, 0.8325, 0.0562], ["Ga", 0.5004, 0.3332, 0.0564], ["Ga", 0.6665, 0.6664, 0.0563], ["Ga", 0.8334, 0.0, 0.0564], ["Ga", 0.6666, 0.1666, 0.0567], ["Ga", 0.8339, 0.4994, 0.0565], ["Ga", 0.0007, 0.8331, 0.0563], ["Ga", 0.9996, 0.3335, 0.0566], ["N", 0.0, 0.5, 0.0704], ["N", 0.1667, 0.8333, 0.0704], ["N", 0.0, 0.0, 0.0704], ["N", 0.1667, 0.3333, 0.0704], ["N", 0.3333, 0.6667, 0.0704], ["N", 0.3333, 0.1667, 0.0704], ["N", 0.5, 0.5, 0.0704], ["N", 0.6667, 0.8333, 0.0704], ["N", 0.5, 0.0, 0.0704], ["N", 0.6667, 0.3333, 0.0704], ["N", 0.8333, 0.6667, 0.0704], ["N", 0.8333, 0.1667, 0.0704], ["Ga", 0.0, 0.5, 0.113], ["Ga", 0.1667, 0.8333, 0.113], ["Ga", 0.0, 0.0, 0.113], ["Ga", 0.1667, 0.3333, 0.113], ["Ga", 0.3333, 0.6667, 0.113], ["Ga", 0.3333, 0.1667, 0.113], ["Ga", 0.5, 0.5, 0.113], ["Ga", 0.6667, 0.8333, 0.113], ["Ga", 0.5, 0.0, 0.113], ["Ga", 0.6667, 0.3333, 0.113], ["Ga", 0.8333, 0.6667, 0.113], ["Ga", 0.8333, 0.1667, 0.113], ["N", 0.1667, 0.6667, 0.1269], ["N", 0.3333, 1.0, 0.1269], ["N", 0.1667, 0.1667, 0.1269], ["N", 0.3333, 0.5, 0.1269], ["N", 0.5, 0.8333, 0.1269], ["N", 0.5, 0.3333, 0.1269], ["N", 0.6667, 0.6667, 0.1269], ["N", 0.8333, 1.0, 0.1269], ["N", 0.6667, 0.1667, 0.1269], ["N", 0.8333, 0.5, 0.1269], ["N", 0.0, 0.8333, 0.1269], ["N", 1.0, 0.3333, 0.1269], ["Ga", 0.1667, 0.6667, 0.1695], ["Ga", 0.3333, 1.0, 0.1695], ["Ga", 0.1667, 0.1667, 0.1695], ["Ga", 0.3333, 0.5, 0.1695], ["Ga", 0.5, 0.8333, 0.1695], ["Ga", 0.5, 0.3333, 0.1695], ["Ga", 0.6667, 0.6667, 0.1695], ["Ga", 0.8333, 1.0, 0.1695], ["Ga", 0.6667, 0.1667, 0.1695], ["Ga", 0.8333, 0.5, 0.1695], ["Ga", 0.0, 0.8333, 0.1695], ["Ga", 1.0, 0.3333, 0.1695], ["N", 0.0, 0.5, 0.1834], ["N", 0.1667, 0.8333, 0.1834], ["N", 0.0, 0.0, 0.1834], ["N", 0.1667, 0.3333, 0.1834], ["N", 0.3333, 0.6667, 0.1834], ["N", 0.3333, 0.1667, 0.1834], ["N", 0.5, 0.5, 0.1834], ["N", 0.6667, 0.8333, 0.1834], ["N", 0.5, 0.0, 0.1834], ["N", 0.6667, 0.3333, 0.1834], ["N", 0.8333, 0.6667, 0.1834], ["N", 0.8333, 0.1667, 0.1834], ["Ga", 0.0, 0.5, 0.226], ["Ga", 0.1667, 0.8333, 0.226], ["Ga", 0.0, 0.0, 0.226], ["Ga", 0.1667, 0.3333, 0.226], ["Ga", 0.3333, 0.6667, 0.226], ["Ga", 0.3333, 0.1667, 0.226], ["Ga", 0.5, 0.5, 0.226], ["Ga", 0.6667, 0.8333, 0.226], ["Ga", 0.5, 0.0, 0.226], ["Ga", 0.6667, 0.3333, 0.226], ["Ga", 0.8333, 0.6667, 0.226], ["Ga", 0.8333, 0.1667, 0.226], ["N", 0.1667, 0.6667, 0.2399], ["N", 0.3333, 1.0, 0.2399], ["N", 0.1667, 0.1667, 0.2399], ["N", 0.3333, 0.5, 0.2399], ["N", 0.5, 0.8333, 0.2399], ["N", 0.5, 0.3333, 0.2399], ["N", 0.6667, 0.6667, 0.2399], ["N", 0.8333, 1.0, 0.2399], ["N", 0.6667, 0.1667, 0.2399], ["N", 0.8333, 0.5, 0.2399], ["N", 0.0, 0.8333, 0.2399], ["N", 1.0, 0.3333, 0.2399], ["H", 0.3333, 1.0, 0.2621], ["H", 0.1667, 0.1667, 0.2621], ["H", 0.3333, 0.5, 0.2621], ["H", 0.5, 0.8333, 0.2621], ["H", 0.6667, 0.6667, 0.2621], ["H", 0.6667, 0.1667, 0.2621], ["H", 0.8333, 0.5, 0.2621], ["H", 0.0, 0.8333, 0.2621], ["H", 1.0, 0.3333, 0.2621], ["O", 0.8363, 0.4858, 0.8127], ["Ti", 0.1656, 0.0529, 0.6779], ["Ti", 0.1073, 0.4469, 0.7715], ["O", 0.6716, 0.831, 0.9605], ["Ti", 0.958, 0.8188, 0.7286], ["O", 0.4903, 0.453, 0.7357], ["O", 0.5227, 0.0926, 0.7687], ["O", 0.6034, 0.5811, 0.7962], ["O", 0.21, 0.58, 0.7441], ["O", 0.6367, 0.0118, 0.7017], ["O", 0.9993, 0.1999, 0.7068], ["Ti", 0.6408, 0.5406, 0.7598], ["O", 0.9695, 0.1475, 0.8638], ["O", 0.4941, 0.1198, 0.9144], ["Ti", 0.7037, 0.9143, 0.7228], ["P", 0.7186, 0.4712, 0.8818], ["Ti", 0.5807, 0.1471, 0.8751], ["O", 0.4807, 0.3279, 0.6853], ["O", 0.855, 0.7812, 0.8225], ["Ti", 0.781, 0.0469, 0.8775], ["O", 0.0695, 0.7631, 0.8011], ["O", 0.1171, 0.3185, 0.9621], ["O", 0.5334, 0.5182, 0.6493], ["O", 0.5885, 0.4391, 0.8997], ["O", 0.2693, 0.2395, 0.8695], ["Ti", 0.4849, 0.9943, 0.7331], ["O", 0.3902, 0.222, 0.7645], ["O", 0.3043, 0.615, 0.9617], ["O", 0.5964, 0.8876, 0.8967], ["O", 0.4585, 0.127, 0.7178], ["O", 0.8497, 0.019, 0.9167], ["Ti", 0.7006, 0.8245, 0.9233], ["O", 0.8517, 0.7979, 0.9162], ["Ti", 0.2059, 0.72, 0.7271], ["O", 0.1905, 0.9875, 0.9098], ["O", 0.2213, 0.1731, 0.712], ["O", 0.0368, 0.5191, 0.6459], ["O", 0.9283, 0.0519, 0.8049], ["O", 0.021, 0.0509, 0.6538], ["O", 0.8632, 0.0285, 0.7494], ["Ti", 0.9811, 0.2119, 0.9362], ["O", 0.4999, 0.4763, 0.9606], ["Ti", 0.4116, 0.2689, 0.7243], ["Ti", 0.1433, 0.2919, 0.8814], ["Ti", 0.1844, 0.5959, 0.8432], ["O", 0.7758, 0.8953, 0.8594], ["O", 0.3035, 0.874, 0.7535], ["O", 0.8128, 0.1631, 0.9602], ["O", 0.3766, 0.8361, 0.7055], ["Ti", 0.4519, 0.7238, 0.8803], ["O", 0.7349, 0.1706, 0.9048], ["O", 0.3072, 0.0319, 0.7989], ["O", 0.0892, 0.891, 0.6962], ["Ti", 0.8518, 0.5041, 0.944], ["O", 0.6967, 0.5653, 0.6887], ["O", 0.0071, 0.5092, 0.9585], ["O", 0.695, 0.4102, 0.7593], ["Ti", 0.0001, 0.2061, 0.6672], ["O", 0.0308, 0.3548, 0.9117], ["O", 0.5816, 0.7579, 0.7014], ["O", 0.1678, 0.5384, 0.8055], ["O", 0.8307, 0.7492, 0.6457], ["Ti", 0.3275, 0.0137, 0.9407], ["O", 0.524, 0.6493, 0.8547], ["P", 0.1527, 0.6557, 0.6589], ["Ti", 0.7589, 0.3399, 0.7877], ["O", 0.8364, 0.4998, 0.904], ["O", 0.4961, 0.9732, 0.6494], ["O", 0.1552, 0.3351, 0.65], ["O", 0.2893, 0.0989, 0.6495], ["O", 0.0041, 0.9954, 0.9611], ["O", 0.6977, 0.3322, 0.9586], ["O", 0.6658, 0.0769, 0.8535], ["Ti", 0.5108, 0.8661, 0.6757], ["O", 0.0463, 0.6348, 0.8531], ["O", 0.5023, 0.0168, 0.9611], ["O", 0.1782, 0.4447, 0.8604], ["O", 0.2851, 0.6492, 0.9047], ["O", 0.0674, 0.9679, 0.7536], ["O", 0.629, 0.8189, 0.6501], ["Ti", 0.6501, 0.1577, 0.9395], ["O", 0.758, 0.1685, 0.7944], ["O", 0.0495, 0.7294, 0.7422], ["O", 0.3501, 0.7485, 0.8517], ["O", 0.7858, 0.7075, 0.7459], ["Ti", 0.2474, 0.0665, 0.8717], ["O", 0.2088, 0.8594, 0.9606], ["Ti", 0.2018, 0.5187, 0.9316], ["O", 0.8315, 0.6315, 0.9617], ["Ti", 0.9378, 0.9711, 0.8372], ["O", 0.65, 0.8533, 0.8068], ["O", 0.1253, 0.6371, 0.6912], ["O", 0.674, 0.3917, 0.6497], ["Ti", 0.9265, 0.6536, 0.8295], ["O", 0.5392, 0.6528, 0.913], ["Ti", 0.0544, 0.145, 0.7393], ["Ti", 0.7607, 0.0151, 0.7857], ["O", 0.1472, 0.7836, 0.6475], ["O", 0.29, 0.4193, 0.914], ["O", 0.6051, 0.9211, 0.7536], ["Ti", 0.7205, 0.7421, 0.6751], ["O", 0.0932, 0.9652, 0.8505], ["O", 0.9319, 0.3984, 0.7679], ["O", 0.0961, 0.1612, 0.9145], ["O", 0.1235, 0.2871, 0.7629], ["P", 0.5962, 0.446, 0.6685], ["Ti", 0.1654, 0.8885, 0.7752], ["Ti", 0.0064, 0.9665, 0.9236], ["O", 0.3025, 0.6783, 0.651], ["P", 0.4453, 0.1531, 0.786], ["O", 0.8442, 0.8739, 0.7013], ["Ti", 0.6534, 0.7129, 0.8251], ["Ti", 0.4698, 0.4746, 0.9232], ["O", 0.4036, 0.0683, 0.8605], ["O", 0.8473, 0.1782, 0.6493], ["O", 0.7686, 0.5914, 0.8607], ["O", 0.5539, 0.2538, 0.8071], ["O", 0.6807, 0.3353, 0.8655], ["O", 0.3375, 0.1523, 0.9609]]}, "definitions": "The barrier for holes is the channel's valence edge less the insulator's, and that for electrons is the insulator's conduction edge less the channel's. By our own rule, the glass's valence edge passes over one filled level for every 20 anions, which in oxides usually puts it 0.2 to 0.7 eV under the highest, and with nitrogen can put it further. Its conduction edge passes over up to as many empty levels that are spread over fewer than ten atoms.", "run_times": ["r²SCAN and HSE06 on the channel's crystal (4 atoms): 11 s on 16 vCPUs (Intel Xeon).", "melt, quench and vibrations of the glass with PET-MAD, 6 runs (107 atoms): 1,741 to 2,108 s each on 4 vCPUs (AMD EPYC).", "r²SCAN relaxation of the glass in the DFT code, 6 runs (107 atoms): 352 to 681 s each on 16 vCPUs (AMD EPYC, Intel Xeon).", "levels of the glass in the DFT code, once with HSE06 and twice with dielectric-dependent PBE0, 6 runs (107 atoms): 315 to 547 s each on 16 vCPUs (AMD EPYC, Intel Xeon).", "melt and quench of the insulator on the channel with PET-MAD, 10 runs (287 atoms): 786 to 1,757 s each on 16 vCPUs (AMD EPYC, Intel Xeon).", "r²SCAN relaxation of the stack in the DFT code, 10 runs (377 atoms): 444 to 1,062 s each on 16 vCPUs (AMD EPYC, Intel Xeon)."]}